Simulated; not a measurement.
{"series": "GaN with 24 Sc on cation sites, in a cell of 48 formula units, stress-free", "what_changes": "the dopants' arrangement", "about": "These values are gathered from the members' own records, and the series may have further members that aren't given here. A pair of members is compared in the methods that have both. The methods disagree on it if two put it in opposite orders, each by more than any stated margin, and it's otherwise too close to tell if one is within that margin. Signs are counted likewise. A percentage is null where the mean size is within the margin. Agreement between methods doesn't show that they're right.", "quantities": [{"quantity": "the rock salt phase's energy over the wurtzite phase's, in meV per formula unit", "methods_and_checks": ["DFT, from structures that the learned potential PET-MAD proposed. Each semilocal functional has its own relaxations, and any other method is a single point on those of r²SCAN+rVV10. Rock salt's cations are always quasi-random. The nearest checks against measurements follow, for r²SCAN+rVV10. The dopant's share past which rock salt is lower than wurtzite, against where it first appears in films: 33% off on 4 values (mark 25%). This missed our marks. It's 49% against 35 to 40% in AlScN, 37% against 58% in ZnMgO, and 19% against 30% in AlCrN."], "members": [{"member": "in quasi-random arrangement 1", "r²SCAN+rVV10": 135.0, "r²SCAN": 190.6, "PBEsol": 119.5, "LDA": 99.2, "HSE06": 192.6}, {"member": "in quasi-random arrangement 2", "r²SCAN+rVV10": 133.8, "r²SCAN": 189.4, "PBEsol": 118.7, "LDA": 98.5, "HSE06": 191.5}, {"member": "in quasi-random arrangement 3", "r²SCAN+rVV10": 135.8, "r²SCAN": 191.1, "PBEsol": 120.0, "LDA": 100.3, "HSE06": 193.2}, {"member": "in quasi-random arrangement 4", "r²SCAN+rVV10": 137.6, "r²SCAN": 192.5, "PBEsol": 121.9, "LDA": 102.7, "HSE06": 194.4}, {"member": "filling adjacent basal planes in turn", "r²SCAN+rVV10": 94.2, "r²SCAN": 152.3, "PBEsol": 91.6, "LDA": 68.1, "HSE06": 156.5}, {"member": "confined to every second basal plane", "r²SCAN+rVV10": 66.2, "r²SCAN": 124.8, "PBEsol": 59.1, "LDA": 32.8, "HSE06": 130.5}, {"member": "filling whole columns along c", "r²SCAN+rVV10": 142.0, "r²SCAN": 198.2, "PBEsol": 124.7, "LDA": 103.8, "HSE06": 200.5}], "agreement": {"margin": 2.0, "all methods": {"on_each_member's_sign": {"agree": 7, "disagree": 0}, "on_each_pair's_order": {"agree": 15, "disagree": 0, "too_close_to_tell": 6}}, "r²SCAN against r²SCAN+rVV10": {"on_each_member's_sign": {"agree": 7, "disagree": 0}, "on_each_pair's_order": {"agree": 16, "disagree": 0, "too_close_to_tell": 5}, "mean_difference": 56.3, "mean_absolute_difference_as_percent_of_the_mean_size": 46.7, "mean_absolute_difference_in_changes_between_members_as_percent_of_their_mean_size": 5.5}, "PBEsol against r²SCAN+rVV10": {"on_each_member's_sign": {"agree": 7, "disagree": 0}, "on_each_pair's_order": {"agree": 17, "disagree": 0, "too_close_to_tell": 4}, "mean_difference": -12.7, "mean_absolute_difference_as_percent_of_the_mean_size": 10.5, "mean_absolute_difference_in_changes_between_members_as_percent_of_their_mean_size": 19.6}, "LDA against r²SCAN+rVV10": {"on_each_member's_sign": {"agree": 7, "disagree": 0}, "on_each_pair's_order": {"agree": 16, "disagree": 0, "too_close_to_tell": 5}, "mean_difference": -34.2, "mean_absolute_difference_as_percent_of_the_mean_size": 28.3, "mean_absolute_difference_in_changes_between_members_as_percent_of_their_mean_size": 13.2}, "HSE06 against r²SCAN+rVV10": {"on_each_member's_sign": {"agree": 7, "disagree": 0}, "on_each_pair's_order": {"agree": 16, "disagree": 0, "too_close_to_tell": 5}, "mean_difference": 59.2, "mean_absolute_difference_as_percent_of_the_mean_size": 49.1, "mean_absolute_difference_in_changes_between_members_as_percent_of_their_mean_size": 10.5}}}, {"quantity": "the wurtzite phase's gap, in eV", "methods_and_checks": ["DFT, from structures that the learned potential PET-MAD proposed. Each semilocal functional has its own relaxations, and any other method is a single point on those of r²SCAN+rVV10. The gap counts a defect's level. The nearest checks against measurements follow. The HSE06 gap, against AlScN, AlBN, AlYN and ZnMgO films: 12% off on 13 values (mark 10%); the changes are 39% off; 7 of 8 go the right way. This missed our marks."], "members": [{"member": "in quasi-random arrangement 1", "r²SCAN+rVV10": 3.07, "r²SCAN": 3.11, "PBEsol": 2.63, "LDA": 2.74, "HSE06": 3.85}, {"member": "in quasi-random arrangement 2", "r²SCAN+rVV10": 3.03, "r²SCAN": 3.08, "PBEsol": 2.59, "LDA": 2.69, "HSE06": 3.81}, {"member": "in quasi-random arrangement 3", "r²SCAN+rVV10": 2.96, "r²SCAN": 3.02, "PBEsol": 2.52, "LDA": 2.56, "HSE06": 3.73}, {"member": "in quasi-random arrangement 4", "r²SCAN+rVV10": 3.04, "r²SCAN": 3.09, "PBEsol": 2.59, "LDA": 2.7, "HSE06": 3.81}, {"member": "filling adjacent basal planes in turn", "r²SCAN+rVV10": 2.83, "r²SCAN": 2.82, "PBEsol": 2.41, "LDA": 2.62, "HSE06": 3.59}, {"member": "confined to every second basal plane", "r²SCAN+rVV10": 2.62, "r²SCAN": 2.63, "PBEsol": 2.17, "LDA": 2.34, "HSE06": 3.47}, {"member": "filling whole columns along c", "r²SCAN+rVV10": 3.18, "r²SCAN": 3.2, "PBEsol": 2.74, "LDA": 2.85, "HSE06": 3.98}], "agreement": {"margin": 0.03, "all methods": {"on_each_member's_sign": {"agree": 7, "disagree": 0}, "on_each_pair's_order": {"agree": 17, "disagree": 1, "too_close_to_tell": 3}}, "r²SCAN against r²SCAN+rVV10": {"on_each_member's_sign": {"agree": 7, "disagree": 0}, "on_each_pair's_order": {"agree": 18, "disagree": 0, "too_close_to_tell": 3}, "mean_difference": 0.0314, "mean_absolute_difference_as_percent_of_the_mean_size": 1.2, "mean_absolute_difference_in_changes_between_members_as_percent_of_their_mean_size": 14.3}, "PBEsol against r²SCAN+rVV10": {"on_each_member's_sign": {"agree": 7, "disagree": 0}, "on_each_pair's_order": {"agree": 19, "disagree": 0, "too_close_to_tell": 2}, "mean_difference": -0.44, "mean_absolute_difference_as_percent_of_the_mean_size": 14.9, "mean_absolute_difference_in_changes_between_members_as_percent_of_their_mean_size": 4.9}, "LDA against r²SCAN+rVV10": {"on_each_member's_sign": {"agree": 7, "disagree": 0}, "on_each_pair's_order": {"agree": 18, "disagree": 1, "too_close_to_tell": 2}, "mean_difference": -0.319, "mean_absolute_difference_as_percent_of_the_mean_size": 10.8, "mean_absolute_difference_in_changes_between_members_as_percent_of_their_mean_size": 31.2}, "HSE06 against r²SCAN+rVV10": {"on_each_member's_sign": {"agree": 7, "disagree": 0}, "on_each_pair's_order": {"agree": 19, "disagree": 0, "too_close_to_tell": 2}, "mean_difference": 0.787, "mean_absolute_difference_as_percent_of_the_mean_size": 26.6, "mean_absolute_difference_in_changes_between_members_as_percent_of_their_mean_size": 15.2}}}, {"quantity": "the barrier to uniform reversal by the layered hexagonal structure, in meV per formula unit", "methods_and_checks": ["DFT, from structures that the learned potential PET-MAD proposed. Each semilocal functional has its own relaxations, and any other method is a single point on those of r²SCAN+rVV10. A barrier is its top over the starting state, so it leaves out the larger climb from any lower structure on the way. Barriers have no measured values. The nearest checks against measurements follow, for r²SCAN+rVV10. The steepest slope of a uniform reversal's energy against its polarisation, in stress-free cells, against alloy films' coercive fields: 4.0 times as large on 9 values (mark 50%). This missed our marks. In clamped AlScN it's 6 times. Films switch by nuclei and moving walls. That slope's relative changes, against those of coercive fields: the changes are 39% off; 12 of 14 go the right way. This met our marks."], "members": [{"member": "in quasi-random arrangement 1", "r²SCAN+rVV10": 78.8, "r²SCAN": 90.6, "PBEsol": 64.3, "LDA": 57.6, "HSE06": 87.9}, {"member": "in quasi-random arrangement 2", "r²SCAN+rVV10": 76.1, "r²SCAN": 87.8, "PBEsol": 61.4, "LDA": 55.1, "HSE06": 85.0}, {"member": "in quasi-random arrangement 3", "r²SCAN+rVV10": 78.9, "r²SCAN": 90.4, "PBEsol": 63.8, "LDA": 57.8, "HSE06": 87.4}, {"member": "in quasi-random arrangement 4", "r²SCAN+rVV10": 81.7, "r²SCAN": 92.6, "PBEsol": 66.4, "LDA": 61.0, "HSE06": 89.4}, {"member": "filling adjacent basal planes in turn", "r²SCAN+rVV10": 99.7, "r²SCAN": 111.7, "PBEsol": 87.9, "LDA": 82.5, "HSE06": 111.9}, {"member": "confined to every second basal plane", "r²SCAN+rVV10": 100.8, "r²SCAN": 115.4, "PBEsol": 88.0, "LDA": 81.2, "HSE06": 106.9}, {"member": "filling whole columns along c", "r²SCAN+rVV10": 84.6, "r²SCAN": 97.2, "PBEsol": 69.1, "LDA": 62.3, "HSE06": 93.9}], "agreement": {"margin": 2.0, "all methods": {"on_each_member's_sign": {"agree": 7, "disagree": 0}, "on_each_pair's_order": {"agree": 16, "disagree": 1, "too_close_to_tell": 4}}, "r²SCAN against r²SCAN+rVV10": {"on_each_member's_sign": {"agree": 7, "disagree": 0}, "on_each_pair's_order": {"agree": 18, "disagree": 0, "too_close_to_tell": 3}, "mean_difference": 12.2, "mean_absolute_difference_as_percent_of_the_mean_size": 14.2, "mean_absolute_difference_in_changes_between_members_as_percent_of_their_mean_size": 11.2}, "PBEsol against r²SCAN+rVV10": {"on_each_member's_sign": {"agree": 7, "disagree": 0}, "on_each_pair's_order": {"agree": 19, "disagree": 0, "too_close_to_tell": 2}, "mean_difference": -14.2, "mean_absolute_difference_as_percent_of_the_mean_size": 16.6, "mean_absolute_difference_in_changes_between_members_as_percent_of_their_mean_size": 13.7}, "LDA against r²SCAN+rVV10": {"on_each_member's_sign": {"agree": 7, "disagree": 0}, "on_each_pair's_order": {"agree": 18, "disagree": 0, "too_close_to_tell": 3}, "mean_difference": -20.4, "mean_absolute_difference_as_percent_of_the_mean_size": 23.8, "mean_absolute_difference_in_changes_between_members_as_percent_of_their_mean_size": 15.5}, "HSE06 against r²SCAN+rVV10": {"on_each_member's_sign": {"agree": 7, "disagree": 0}, "on_each_pair's_order": {"agree": 17, "disagree": 0, "too_close_to_tell": 4}, "mean_difference": 8.83, "mean_absolute_difference_as_percent_of_the_mean_size": 10.3, "mean_absolute_difference_in_changes_between_members_as_percent_of_their_mean_size": 18.2}}}, {"quantity": "the barrier on the lowest free path found, in meV per formula unit", "methods_and_checks": ["DFT, from structures that the learned potential PET-MAD proposed. Each semilocal functional has its own relaxations, and any other method is a single point on those of r²SCAN+rVV10. A barrier is its top over the starting state, so it leaves out the larger climb from any lower structure on the way. On a free path the rows of atoms needn't reverse in step, so its barrier depends on the cell's size. The main method is r²SCAN+rVV10. The other methods have only the saddle that is highest in the main one. Barriers have no measured values. The nearest checks against measurements follow, for r²SCAN+rVV10. The steepest slope of a uniform reversal's energy against its polarisation, in stress-free cells, against alloy films' coercive fields: 4.0 times as large on 9 values (mark 50%). This missed our marks. In clamped AlScN it's 6 times. Films switch by nuclei and moving walls. That slope's relative changes, against those of coercive fields: the changes are 39% off; 12 of 14 go the right way. This met our marks."], "members": [{"member": "in quasi-random arrangement 1", "note": "Its own record lists a doubt. In r²SCAN and LDA no saddle was found near the free path's top, so it has no value there.", "r²SCAN+rVV10": 53.7, "PBEsol": 48.7, "HSE06": 56.8}, {"member": "in quasi-random arrangement 2", "r²SCAN+rVV10": 51.1, "r²SCAN": 55.3, "PBEsol": 45.5, "LDA": 41.5, "HSE06": 55.0}, {"member": "in quasi-random arrangement 3", "r²SCAN+rVV10": 55.7, "r²SCAN": 60.2, "PBEsol": 47.8, "LDA": 44.1, "HSE06": 59.9}, {"member": "in quasi-random arrangement 4", "r²SCAN+rVV10": 54.2, "r²SCAN": 58.2, "PBEsol": 47.4, "LDA": 43.9, "HSE06": 57.9}, {"member": "filling adjacent basal planes in turn", "r²SCAN+rVV10": 77.1, "r²SCAN": 72.2, "PBEsol": 69.6, "LDA": 74.6, "HSE06": 69.4}, {"member": "confined to every second basal plane", "r²SCAN+rVV10": 69.9, "r²SCAN": 66.0, "PBEsol": 62.6, "LDA": 66.3, "HSE06": 63.4}, {"member": "filling whole columns along c", "r²SCAN+rVV10": 63.6, "r²SCAN": 67.8, "PBEsol": 57.3, "LDA": 52.0, "HSE06": 69.0}], "agreement": {"margin": 2.0, "all methods": {"on_each_member's_sign": {"agree": 7, "disagree": 0}, "on_each_pair's_order": {"agree": 14, "disagree": 1, "too_close_to_tell": 6}}, "PBEsol against r²SCAN+rVV10": {"on_each_member's_sign": {"agree": 7, "disagree": 0}, "on_each_pair's_order": {"agree": 17, "disagree": 0, "too_close_to_tell": 4}, "mean_difference": -6.63, "mean_absolute_difference_as_percent_of_the_mean_size": 10.9, "mean_absolute_difference_in_changes_between_members_as_percent_of_their_mean_size": 11.3}, "HSE06 against r²SCAN+rVV10": {"on_each_member's_sign": {"agree": 7, "disagree": 0}, "on_each_pair's_order": {"agree": 15, "disagree": 1, "too_close_to_tell": 5}, "mean_difference": 0.871, "mean_absolute_difference_as_percent_of_the_mean_size": 8.1, "mean_absolute_difference_in_changes_between_members_as_percent_of_their_mean_size": 51.3}, "r²SCAN against r²SCAN+rVV10": {"on_each_member's_sign": {"agree": 6, "disagree": 0}, "on_each_pair's_order": {"agree": 13, "disagree": 0, "too_close_to_tell": 2}, "mean_difference": 1.35, "mean_absolute_difference_as_percent_of_the_mean_size": 6.9, "mean_absolute_difference_in_changes_between_members_as_percent_of_their_mean_size": 38.6}, "LDA against r²SCAN+rVV10": {"on_each_member's_sign": {"agree": 6, "disagree": 0}, "on_each_pair's_order": {"agree": 14, "disagree": 0, "too_close_to_tell": 1}, "mean_difference": -8.2, "mean_absolute_difference_as_percent_of_the_mean_size": 13.2, "mean_absolute_difference_in_changes_between_members_as_percent_of_their_mean_size": 37.9}}}, {"quantity": "the polarisation that reverses by the layered hexagonal structure, in μC/cm²", "methods_and_checks": ["DFT, from structures that the learned potential PET-MAD proposed. Each semilocal functional has its own relaxations, and any other method is a single point on those of r²SCAN+rVV10. The nearest checks against measurements follow, for r²SCAN+rVV10. The polarisation, against the remanent one of AlScN, AlBN, AlYN, AlGdN, GaScN and ZnMgO films: 7% off on 15 values (mark 10%); the changes are 37% off; 6 of 6 go the right way. This met our marks."], "members": [{"member": "in quasi-random arrangement 1", "r²SCAN+rVV10": 100.9, "r²SCAN": 103.0, "PBEsol": 101.3, "LDA": 99.6}, {"member": "in quasi-random arrangement 2", "r²SCAN+rVV10": 99.7, "r²SCAN": 102.3, "PBEsol": 99.6, "LDA": 96.6}, {"member": "in quasi-random arrangement 3", "r²SCAN+rVV10": 99.6, "r²SCAN": 102.0, "PBEsol": 99.2, "LDA": 96.6}, {"member": "in quasi-random arrangement 4", "r²SCAN+rVV10": 97.1, "r²SCAN": 99.8, "PBEsol": 96.5, "LDA": 93.5}, {"member": "filling adjacent basal planes in turn", "r²SCAN+rVV10": 114.5, "r²SCAN": 114.3, "PBEsol": 114.3, "LDA": 116.5}, {"member": "confined to every second basal plane", "r²SCAN+rVV10": 107.6, "r²SCAN": 108.0, "PBEsol": 107.1, "LDA": 108.4}, {"member": "filling whole columns along c", "r²SCAN+rVV10": 103.1, "r²SCAN": 104.3, "PBEsol": 103.4, "LDA": 103.5}], "agreement": {"margin": 0.3, "all methods": {"on_each_member's_sign": {"agree": 7, "disagree": 0}, "on_each_pair's_order": {"agree": 20, "disagree": 0, "too_close_to_tell": 1}}, "r²SCAN against r²SCAN+rVV10": {"on_each_member's_sign": {"agree": 7, "disagree": 0}, "on_each_pair's_order": {"agree": 20, "disagree": 0, "too_close_to_tell": 1}, "mean_difference": 1.6, "mean_absolute_difference_as_percent_of_the_mean_size": 1.6, "mean_absolute_difference_in_changes_between_members_as_percent_of_their_mean_size": 20.0}, "PBEsol against r²SCAN+rVV10": {"on_each_member's_sign": {"agree": 7, "disagree": 0}, "on_each_pair's_order": {"agree": 20, "disagree": 0, "too_close_to_tell": 1}, "mean_difference": -0.157, "mean_absolute_difference_as_percent_of_the_mean_size": 0.3, "mean_absolute_difference_in_changes_between_members_as_percent_of_their_mean_size": 6.8}, "LDA against r²SCAN+rVV10": {"on_each_member's_sign": {"agree": 7, "disagree": 0}, "on_each_pair's_order": {"agree": 20, "disagree": 0, "too_close_to_tell": 1}, "mean_difference": -1.11, "mean_absolute_difference_as_percent_of_the_mean_size": 2.0, "mean_absolute_difference_in_changes_between_members_as_percent_of_their_mean_size": 39.1}}}]}